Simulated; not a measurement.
{"formula": "HgBeTe2", "space_group": "Pna2_1", "property": "relaxed structure and formation energy", "method": {"name": "r²SCAN+rVV10", "program": "dft", "known_error": "On compounds with a large volume per atom in our tests, it missed measured formation enthalpies by 0.06 eV per atom and volumes by 1.7% on average. Its competing phases and elements may have used one too. Put on one zero, their energies agreed within 0.13 meV per atom in nine of ten, but about one magnetic run in fifty ended in another state."}, "notes": ["A learned potential took the relaxation's first steps, and DFT finished it. No distortion of lower symmetry was looked for, except any that an order of spins or orbitals brings, so the crystal may be unstable against one.", "The values with spin–orbit coupling rest on a further run, with no atom moved. All the others leave it out.", "The hull is built from a list of measured and predicted phases of these elements, in the same method. Most of those were relaxed by a learned potential and then loosely by DFT, which in a few left the potential's cell as it was.", "A label such as Te1 counts that element's sites, in the structure's order.", "The formation energy is relative to solid Hg, hcp Be and trigonal Te.", "Our list of phases has no other structure of this formula, so none was compared.", "The gap in r²SCAN+rVV10 is typically 20 to 30% too narrow, by our tests.", "With spin–orbit coupling a gap in r²SCAN+rVV10 is usually too narrow, so it needn't be nearer the real one than the gap without."], "structure": {"cell": {"a": 7.326, "b": 8.576, "c": 7.052}, "sites": [["Hg", "4a", 0.0863, 0.1244, 0], ["Be", "4a", 0.0735, 0.6259, 0.0058], ["Te", "4a", 0.0599, 0.6013, 0.6588], ["Te", "4a", 0.1067, 0.1481, 0.6034]], "relaxed_in": "r²SCAN+rVV10", "before_relaxation": {"source": "a calculated one from the Alexandria database", "space_group": "Pna2_1", "cell": {"a": 7.428, "b": 8.691, "c": 7.131}, "sites": [["Hg", "4a", 0.088, 0.124, 0], ["Be", "4a", 0.0731, 0.6263, 0.0049], ["Te", "4a", 0.058, 0.5998, 0.6589], ["Te", "4a", 0.1082, 0.1494, 0.6006]]}}, "values": {"formation_energy_eV_per_atom": -0.297, "energy_above_hull_meV_per_atom": 14, "cohesive_energy_eV_per_atom": 2.71, "band_gap_eV": 1.44, "gap_is_direct": true, "least_direct_gap_eV": 1.44, "density_g_per_cm3": 6.97, "volume_Å3_per_atom": 27.7, "magnetic_order": "none", "formation_energy_with_spin_orbit_eV_per_atom": -0.3, "band_gap_with_spin_orbit_eV": 1.16, "least_direct_gap_with_spin_orbit_eV": 1.16, "dimensions_of_bonding": 3, "is_polar": true, "nearest_neighbours_Å": {"Be–Te": 2.43, "Hg–Te": 2.81}, "neighbours": {"Hg": "4 Te (1 at 2.81, 1 at 2.82 and 2 at 2.83 Å) [HgTe₄ tetrahedron, angles 104 to 113°]", "Be": "4 Te at 2.43 to 2.46 Å [BeTe₄ tetrahedron]", "Te1": "2 Be at 2.43 and 2.46 Å (122° apart) and 2 Hg at 2.82 and 2.83 Å", "Te2": "2 Be at 2.44 and 2.45 Å (120° apart) and 2 Hg at 2.81 and 2.83 Å"}, "lowest_mixture_of_other_formulas": [{"formula": "BeTe", "space_group": "F-43m", "share_of_atoms": 0.5, "formation_energy_eV_per_atom": -0.461, "structure_is_from": "the Materials Project"}, {"formula": "HgTe", "space_group": "F-43m", "share_of_atoms": 0.5, "formation_energy_eV_per_atom": -0.161, "structure_is_from": "the Materials Project"}], "energy_above_that_mixture_meV_per_atom": 14}, "notes_on_the_results": {"notes": ["Through its 4 Te, Hg shares corners with 4 Hg (Hg–Te–Hg 98 to 100°) and 8 Be. Through its 4 Te, Be shares corners with 8 Hg and 4 Be (Be–Te–Be 120 to 122°).", "No moments survive from a start with parallel spins.", "The band gap is direct, at Γ."]}, "run_times": {"relaxation_and_ground_state": ["The learned potential PET-MAD, first guess at the structure, which DFT may not use (16 atoms): 11 s on 4 vCPUs (AMD EPYC).", "r²SCAN+rVV10 single point, 2 runs (16 atoms): 21 s (3×3×3 k-mesh) and 34 s (24 k-points, spin-polarised) on 4 vCPUs (AMD EPYC).", "r²SCAN+rVV10 single point (16 atoms, 96 k-points): 17 s on 16 vCPUs (AMD EPYC).", "r²SCAN+rVV10 relaxation (16 atoms, 24 k-points, 5 steps): 13 s on 16 vCPUs (AMD EPYC).", "r²SCAN+rVV10 single point with band energies (16 atoms, 24 k-points, bands at 54 k-points): 24 s on 16 vCPUs (AMD EPYC).", "r²SCAN+rVV10 single point with band energies, 3 runs (16 atoms, 24 k-points): from 26 s (bands at 6 k-points) to 31 s (bands at 14 k-points) on 4 vCPUs (AMD EPYC), summing to 85 s.", "r²SCAN+rVV10+SOC single point with band energies, 2 runs (16 atoms, 3×3×3 k-mesh): 32 s (with a search for the band edges over many further k-points) and 38 s (bands at 14 k-points) on 16 vCPUs (AMD EPYC).", "Together these used 43 vCPU-minutes."]}}